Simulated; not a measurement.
{"formula": "CaBi3Ru4O14", "space_group": "C2", "property": "electric field gradients and quadrupole couplings", "method": {"name": "r²SCAN", "program": "dft", "known_error": "In our tests on 74 crystals, none a known magnet or with a U, 83 quadrupole couplings lay typically 10% from the measured ones, but small ones can be far off, and in four salts with nearly degenerate d orbitals Fe's Mössbauer splittings were mostly 1.6 to 3 times too large."}, "notes": ["The gradients are for atoms at rest. Vzz is the tensor's principal value of largest size. A coupling is the size of eQVzz/h, for the isotope's tabulated quadrupole moment Q (Stone, IAEA, INDC(NDS)-0833, 2021, and for Bi arXiv:2503.19488). A site's number counts its element's sites in the structure's order. The gradients are calculated with harder PAW data than usual, which can change the gradients at elements other than Bi by about a tenth.", "Spin–orbit coupling is left out, which can move the gradients at and beside Bi. In our tests it moved some heavy elements' by next to nothing, and Bi's in Bi₂Se₃ by over half.", "The gradients are those of the magnetic state, whose order, uneven filling of the orbitals or slight distortion can give a site a gradient or an asymmetry that the structure's symmetry forbids. Where it makes a site's atoms differ, the largest is given. An NQR line leaves out the hyperfine field of that order, which would split it.", "The remaining notes are on the crystal's structure and ground state.", "Without a U, r²SCAN can turn an insulating oxide or halide with moments into a metal.", "The magnetic orders were compared without spin–orbit coupling, which is strong on Ru, and can change which is lowest.", "r²SCAN can give a metal moments that are too large, or that the real one lacks, and can choose the wrong order."], "caution": "Some of these results are doubtful; see the notes after them.", "structure": {"cell": {"a": 12.572, "b": 7.291, "c": 7.257, "beta": 125.1}, "sites": [["Ca", "2a", 0, 0, 0], ["Bi", "2b", 0, 0.9947, 0.5], ["Bi", "4c", 0.2415, 0.2641, 0.9897], ["Ru", "2a", 0, 0.5051, 0], ["Ru", "2b", 0, 0.5045, 0.5], ["Ru", "4c", 0.2496, 0.7546, 0.4991], ["O", "4c", 0.0773, 0.5009, 0.8264], ["O", "4c", 0.1234, 0.7057, 0.5739], ["O", "4c", 0.1238, 0.0066, 0.8774], ["O", "4c", 0.1255, 0.3056, 0.5788], ["O", "4c", 0.1281, 0.7007, 0.1776], ["O", "4c", 0.1288, 0.3086, 0.1762], ["O", "4c", 0.1715, 0.0045, 0.4258]], "relaxed_in": "r²SCAN", "starting_structure": "a guess, made by putting other elements into another crystal's structure, and relaxing or resizing it with learned potentials"}, "values": {"sites": {"Ca": {"Vzz_1e21_V_per_m2": -7.01, "asymmetry": 0.17, "isotope": "43Ca", "quadrupole_coupling_size_MHz": 6.92, "highest_NQR_line_MHz": 1.48}, "Bi1": {"Vzz_1e21_V_per_m2": -21.0, "asymmetry": 0.79, "Vzz_axis": "towards a neighbouring O", "isotope": "209Bi", "quadrupole_coupling_size_MHz": 214, "highest_NQR_line_MHz": 33.9}, "Bi2": {"Vzz_1e21_V_per_m2": -21.4, "asymmetry": 0.32, "Vzz_axis": "towards a neighbouring O", "isotope": "209Bi", "quadrupole_coupling_size_MHz": 219, "highest_NQR_line_MHz": 36.2}, "Ru1": {"Vzz_1e21_V_per_m2": -9.0, "asymmetry": 0.25, "isotope": "101Ru", "quadrupole_coupling_size_MHz": 100, "highest_NQR_line_MHz": 29.7}, "Ru2": {"Vzz_1e21_V_per_m2": -6.92, "asymmetry": 0.05, "isotope": "101Ru", "quadrupole_coupling_size_MHz": 76.9, "highest_NQR_line_MHz": 23.1}, "Ru3": {"Vzz_1e21_V_per_m2": 7.4, "asymmetry": 0.77, "isotope": "101Ru", "quadrupole_coupling_size_MHz": 82.3, "highest_NQR_line_MHz": 22.6}, "O1": {"Vzz_1e21_V_per_m2": -4.01, "asymmetry": 0.93, "isotope": "17O", "quadrupole_coupling_size_MHz": 2.49, "highest_NQR_line_MHz": 0.664}, "O2": {"Vzz_1e21_V_per_m2": 3.96, "asymmetry": 0.79, "isotope": "17O", "quadrupole_coupling_size_MHz": 2.45, "highest_NQR_line_MHz": 0.672}, "O3": {"Vzz_1e21_V_per_m2": -3.41, "asymmetry": 0.1, "isotope": "17O", "quadrupole_coupling_size_MHz": 2.11, "highest_NQR_line_MHz": 0.631}, "O4": {"Vzz_1e21_V_per_m2": 3.94, "asymmetry": 0.77, "isotope": "17O", "quadrupole_coupling_size_MHz": 2.44, "highest_NQR_line_MHz": 0.67}, "O5": {"Vzz_1e21_V_per_m2": 5.53, "asymmetry": 0.85, "isotope": "17O", "quadrupole_coupling_size_MHz": 3.43, "highest_NQR_line_MHz": 0.928}, "O6": {"Vzz_1e21_V_per_m2": -5.41, "asymmetry": 0.94, "isotope": "17O", "quadrupole_coupling_size_MHz": 3.35, "highest_NQR_line_MHz": 0.893}, "O7": {"Vzz_1e21_V_per_m2": -6.42, "asymmetry": 0.83, "isotope": "17O", "quadrupole_coupling_size_MHz": 3.97, "highest_NQR_line_MHz": 1.08}}}, "ground_state": {"method": "r²SCAN", "program": "dft", "energy_above_hull_meV_per_atom": 0, "magnetic_order": "ferrimagnetic", "kind_of_order_is_decided_in_this_method": false}, "notes_on_the_results": {"notes": ["By Löwdin's projections, Bi1's p orbital along the axis of Vzz holds 0.53 electrons, and the two across it 0.54 each on average; Bi2's p orbital along the axis of Vzz holds 0.53 electrons, and the two across it 0.53 each on average. These counts move charge from anions to cations, so they compare only between sites with like neighbours, and to about 0.03 electron. In our tests an imbalance of under 0.2 electron followed the gradient poorly.", "At Ca, Ru1, Ru2, Ru3, O1, O2, O3, O4, O5, O6 and O7, a coarser mesh of k-points may change the gradient by up to a quarter, or by 0.04 × 10²¹ V/m² where it is small.", "Where the asymmetry is near 1, Vzz's sign and axis say little.", "The remaining notes are on the crystal's structure and ground state.", "The crystal's relaxation began in space group P1 with 22 atoms in the primitive cell, and ended within 0.03 Å of the higher symmetry of space group C2.", "The magnetic order is undecided, since the lowest states are too close to rank with confidence."]}, "run_times": {"this_property": ["r²SCAN single point with electric field gradients (22 atoms, 9×9×9 k-mesh, spin-polarised, 800 eV cutoff): 10 min on 32 vCPUs (AMD EPYC).", "r²SCAN single point with electric field gradients (22 atoms, 7×7×7 k-mesh, spin-polarised, 800 eV cutoff): 10 min on 16 vCPUs (AMD EPYC).", "r²SCAN single point (22 atoms, 392 k-points, spin-polarised): 4.9 min on 16 vCPUs (AMD EPYC).", "Together these used 9.5 vCPU-hours."]}}